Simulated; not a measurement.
{"formula": "Ba3LaAg4", "space_group": "Pm", "property": "relaxed structure and formation energy", "method": {"name": "r²SCAN", "program": "dft", "known_error": "On alloys and other crystals with few anions or none in our tests, it missed measured formation enthalpies by 0.05 eV per atom and volumes by 1.5% on average. Its competing phases and elements may have used any of our builds. Put on one zero, their energies agreed within 0.13 meV per atom in nine of ten, but about one magnetic run in fifty ended in another state."}, "notes": ["A learned potential took the relaxation's first steps, and DFT finished it. No distortion of lower symmetry was looked for, except any that an order of spins or orbitals brings, so the crystal may be unstable against one.", "The hull is built from a list of measured and predicted phases of these elements, in the same method. Most of those were relaxed by a learned potential and then loosely by DFT, which in a few left the potential's cell as it was.", "In our tests the cohesive energies of 22 transition metals missed by 0.4 eV per atom on average, and a compound carries its elements' errors in proportion.", "The states at the Fermi level are averaged over about 0.1 eV.", "A label such as Ba1 counts that element's sites, in the structure's order.", "The formation energy is relative to bcc Ba, double hcp La and fcc Ag.", "Our list of phases has no other structure of this formula, so none was compared."], "structure": {"cell": {"a": 6.455, "b": 5.014, "c": 8.391, "beta": 93.07}, "sites": [["Ba", "1a", 0, 0, 0], ["Ba", "1a", 0.2241, 0, 0.493], ["Ba", "1b", 0.4981, 0.5, 0.8668], ["La", "1b", 0.7225, 0.5, 0.3607], ["Ag", "1a", 0.5097, 0, 0.1674], ["Ag", "1a", 0.7383, 0, 0.6208], ["Ag", "1b", 0.2436, 0.5, 0.2218], ["Ag", "1b", 0.9647, 0.5, 0.7013]], "relaxed_in": "r²SCAN", "before_relaxation": {"source": "a calculated one from the Open Quantum Materials Database", "space_group": "Pm", "cell": {"a": 6.415, "b": 5.071, "c": 8.217, "beta": 92.54}, "sites": [["Ba", "1a", 0, 0, 0], ["Ba", "1a", 0.2254, 0, 0.4963], ["Ba", "1b", 0.5006, 0.5, 0.8642], ["La", "1b", 0.724, 0.5, 0.3594], ["Ag", "1a", 0.5133, 0, 0.1654], ["Ag", "1a", 0.7352, 0, 0.618], ["Ag", "1b", 0.2351, 0.5, 0.224], ["Ag", "1b", 0.9757, 0.5, 0.7025]]}}, "values": {"formation_energy_eV_per_atom": -0.23, "energy_above_hull_meV_per_atom": 37, "cohesive_energy_eV_per_atom": 2.92, "band_gap_eV": 0.0, "states_at_fermi_level_per_eV_per_atom": 0.87, "unenhanced_sommerfeld_coefficient_mJ_per_K2_per_mol_of_atoms": 2.06, "density_g_per_cm3": 6.01, "volume_Å3_per_atom": 33.9, "magnetic_order": "none", "dimensions_of_bonding": 3, "is_polar": true, "nearest_neighbours_Å": {"Ag–Ag": 2.96, "La–Ag": 3.18, "Ba–Ag": 3.37}, "neighbours": {"Ba1": "7 Ag at 3.45 to 3.54 Å and 5 Ba (2 at 4.20, 2 at 4.27 and 1 at 4.31 Å)", "Ba2": "7 Ag at 3.37 to 3.53 Å, 4 La (2 at 4.20 and 2 at 4.27 Å) and 3 Ba (1 at 4.31 and 2 at 4.32 Å)", "Ba3": "7 Ag at 3.38 to 3.65 Å, 6 Ba (2 at 4.20, 2 at 4.27 and 2 at 4.32 Å) and 1 La at 4.32 Å", "La": "7 Ag at 3.18 to 3.62 Å", "Ag1, Ag2 and Ag3": "2 Ag at 2.96 to 3.09 Å, 2 La at 3.25 to 3.62 Å and 5 Ba at 3.37 to 3.65 Å", "Ag4": "2 Ag at 2.96 Å, 1 La at 3.18 Å and 6 Ba at 3.38 to 3.64 Å"}, "lowest_mixture_of_other_formulas": [{"formula": "BaAg", "space_group": "Pnma", "share_of_atoms": 0.75, "formation_energy_eV_per_atom": -0.267, "structure_is_from": "the Materials Project"}, {"formula": "LaAg", "space_group": "Pnma", "share_of_atoms": 0.25, "formation_energy_eV_per_atom": -0.268, "structure_is_by_analogy": true}], "energy_above_that_mixture_meV_per_atom": 37}, "notes_on_the_results": {"notes": ["No lower state came from starting with parallel spins."]}, "run_times": {"relaxation_and_ground_state": ["The learned potential PET-MAD, first guess at the structure, which DFT may not use (8 atoms): 15 s on 4 vCPUs (Intel Xeon).", "r²SCAN single point, 4 runs (8 atoms): from 20 s (120 k-points, light settings) to 79 s (36 k-points, spin-polarised) on 4 vCPUs, summing to 3.3 min.", "r²SCAN single point (8 atoms, 320 k-points): 21 s on 16 vCPUs (AMD EPYC).", "r²SCAN relaxation (8 atoms, 150 k-points, 6 steps): 30 s on 16 vCPUs (AMD EPYC).", "r²SCAN single point with band energies (8 atoms, 160 k-points, bands at 258 k-points): 19 s on 16 vCPUs (AMD EPYC).", "Together these used 33 vCPU-minutes."]}}